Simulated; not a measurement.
{"what": "The passage of one Ag atom through graphene with a single C vacancy.", "series": ["Metals through graphene with a single C vacancy (the metal changes)", "Ag through graphene with a single C vacancy, under biaxial tension (the strain changes)", "Ag through openings in graphene (the opening changes)"], "method": "Plane-wave PAW DFT in our DFT code, with a smooth cutoff about 420 eV, Gaussian smearing of 0.05 eV, a dipole correction and a search for lower electronic states at each minimum and top. Structures, and every value that names no other method, are from r²SCAN+rVV10 on a shifted 2×2 k-mesh, at its own lattice constant. The values of HSE06+rVV10, rev-vdW-DF2, RPBE are single points at those structures, and not their own minima or saddles. HSE06's rVV10 has our DFT code's own fitted damping. RPBE has no dispersion. Each value under energies includes the change that r²SCAN+rVV10 gave on a shifted 4×4 k-mesh. The periodic cell is neutral, with one guest, and the sheet free-standing, with no substrate, metal film or field. Energies are static, with no zero-point or thermal terms, and with collinear spin and no spin–orbit coupling.", "search": "The learned potential PET-MAD-S 1.6 proposed the structures: it dropped the atom on up to ten spots of each face (or of one, where they're alike) and put it at 16 random places in the sheet, all within 2.3 Å of the defect's middle, and relaxed 12 ways through, of which 1 had its minima relaxed in DFT. The minima and tops given here were then relaxed in r²SCAN+rVV10, with every atom free and the cell fixed, the tops by a climbing elastic band. The atom was also dropped into the widest channel in r²SCAN+rVV10 itself. The path is the lowest over all those hops, which may be joined through copies by symmetry. Hops that looked far lower than the highest weren't climbed. No path was tried on which the atom stays behind in place of one of the sheet's, so a lower route may exist.", "lab_check": "The barriers are unchecked, as we found no measured one for a metal's passage through a known opening. Against related measurements, mostly on supported sheets or bulk crystals, r²SCAN+rVV10 missed two of our marks. Taking a top under the free atom's energy plus 0.3 eV as passable, it gave 4 of 5 reported outcomes (3 of them inferred with DFT's help), but not the only one that was blocked, Au at bilayer silica. For K on graphene it gave a binding 46% (0.46 eV) stronger, and a height just over 7% lower, than those on graphite, against marks of 25% and 7%. It met our marks on 6 bond lengths in graphene's holes (1.2% off on average; 4 are EXAFS fits of N-doped carbon powders) and on adatoms' sites and magnetism (5 of 6 right, but not Co's site).", "known_errors": "The search can miss a lower path or minimum. A second one, with other random starts and twice the effort, moved 5 of 58 random cases' barriers by over 0.1 eV: one down by 0.4 eV (53%), and four up by 8 to 14%. Another learned potential led DFT to a barrier over 0.1 eV lower in 2 of 27 (by 4 to 5%), and to such a deeper minimum in 1 of 28 (by 7% of its binding). Cells about twice as large moved 10 barriers by 0.05 eV on average (1.5% of their mean, but 45% of the smallest), and their binding energies by up to 7%, though the cases that depend most on the k-mesh weren't among them. In 4 cases VASP, on the same structures, differed by up to 0.02 eV in the barrier (at most 8%) and up to 0.13 eV in the binding energy (29% of that one).", "definitions": "A minimum counts if the guest has pulled none of the sheet's atoms from its place and lies within 3.1 Å of the defect's axis, or else only where no other was found. A landing is the lowest such one that an atom dropped from that side relaxed into, which can lie within the sheet, or at which the proposed paths stopped at over 0.5 Å from the middle on that side, if the way from there has the same top. A barrier is the path's top over that landing, so it leaves out the energy to get away again afterwards. The binding energy is the free atom's and the empty sheet's, less that of the deepest minimum that counts, which needn't lie on the path. A height is over the sheet's middle plane, as that lies about the atom. The solid metal is fcc Ag.", "empty_sheet": {"cell": "C71", "unstrained_lattice_constant_A": 2.455, "faces_are_alike": true, "widest_straight_channel_radius_to_the_nuclei_A": 1.4, "buckling_A": 0.01, "cell_moment_muB": {"r²SCAN+rVV10": 2.0, "HSE06+rVV10": 2.0, "rev-vdW-DF2": 1.87, "RPBE": 1.96}, "work_function_of_the_upper_face_eV": 4.51, "about": "This is the lowest form that was found from starts near the plain cut. One whose atoms have hopped to other sites could be lower.", "largest_move_as_the_opening_relaxed_A": 0.2}, "free_atom_moment_muB": {"r²SCAN+rVV10": 1.0, "HSE06+rVV10": 1.0, "rev-vdW-DF2": 1.0, "RPBE": 1.0}, "energies": {"barrier_from_above_eV": {"r²SCAN+rVV10": 2.91, "HSE06+rVV10": 3.07, "rev-vdW-DF2": 2.94, "RPBE": 3.18}, "binding_energy_eV": {"r²SCAN+rVV10": 2.04, "HSE06+rVV10": 1.82, "rev-vdW-DF2": 1.83, "RPBE": 1.08}, "top_over_the_free_atom_eV": {"r²SCAN+rVV10": 0.9, "HSE06+rVV10": 1.22, "rev-vdW-DF2": 1.03, "RPBE": 1.96}, "top_over_the_deepest_minimum_eV": {"r²SCAN+rVV10": 2.94, "HSE06+rVV10": 3.05, "rev-vdW-DF2": 2.86, "RPBE": 3.04}, "deepest_minimum_over_the_solid_metal_eV": {"r²SCAN+rVV10": 1.13}, "top_over_the_solid_metal_eV": {"r²SCAN+rVV10": 4.07}, "deepest_minimum_over_an_adatom_on_the_perfect_sheet_eV": {"r²SCAN+rVV10": -1.76, "HSE06+rVV10": -1.65, "rev-vdW-DF2": -1.66, "RPBE": -1.33}, "top_over_an_adatom_on_the_perfect_sheet_eV": {"r²SCAN+rVV10": 1.18, "HSE06+rVV10": 1.4, "rev-vdW-DF2": 1.2, "RPBE": 1.72}}, "agreement": {"barrier_from_above": "The 4 functionals span 0.27 eV (9% of r²SCAN+rVV10's value), and agree on the sign.", "binding_energy": "The 4 functionals span 0.96 eV (47% of r²SCAN+rVV10's value), and agree on the sign.", "top_over_the_free_atom": "The 4 functionals span 1.06 eV (118% of r²SCAN+rVV10's value), and agree on the sign."}, "rates": {"about": "log₁₀ of the passages a second of an atom at the upper landing, by Arrhenius's law with an assumed, and not calculated, attempt frequency of 10¹³ per second. It leaves out getting away on the far side, and the atom's leaving by easier ways.", "at_100_C": {"r²SCAN+rVV10": -26.3, "HSE06+rVV10": -28.5, "rev-vdW-DF2": -26.7, "RPBE": -29.9, "spread_in_decades": 3.6}, "at_400_C": {"r²SCAN+rVV10": -8.8, "HSE06+rVV10": -10.0, "rev-vdW-DF2": -9.0, "RPBE": -10.8, "spread_in_decades": 2.0}}, "landing_from_above": {"height_A": 1.77, "nearest_neighbours_A": {"C": [2.17, 2.24, 2.24]}, "guest_hirshfeld_moment_muB": 0.14, "guest_bader_charge_e": 0.47, "largest_move_of_a_sheet_atom_A": 0.61, "cell_moment_muB": {"r²SCAN+rVV10": 1.0, "HSE06+rVV10": 1.0, "rev-vdW-DF2": 1.0, "RPBE": 1.0}, "work_function_of_the_upper_face_eV": 3.85}, "deepest_minimum": {"height_A": 1.69, "nearest_neighbours_A": {"C": [2.17, 2.18, 2.18]}, "guest_hirshfeld_moment_muB": 0.15, "guest_bader_charge_e": 0.47, "largest_move_of_a_sheet_atom_A": 0.46, "cell_moment_muB": {"r²SCAN+rVV10": 1.0, "HSE06+rVV10": 1.0, "rev-vdW-DF2": 1.0, "RPBE": 1.0}, "work_function_of_the_upper_face_eV": 3.84}, "top_of_the_path": {"height_A": -0.0, "nearest_neighbours_A": {"C": [1.87, 1.87, 1.87, 2.33, 2.33]}, "guest_hirshfeld_moment_muB": 0.08, "guest_bader_charge_e": 0.59, "largest_move_of_a_sheet_atom_A": 1.1, "cell_moment_muB": {"r²SCAN+rVV10": 1.0, "HSE06+rVV10": 1.0, "rev-vdW-DF2": 1.0, "RPBE": 1.0}, "work_function_of_the_upper_face_eV": 4.37, "energy_of_bending_the_sheet_alone_eV": 3.06}, "path": {"about": "From above to below, in r²SCAN+rVV10, without the finer mesh. Energies count from the landing from above, and the images' include the smearing's entropy.", "steps": [{"minimum_eV": 0.0, "height_A": 1.77, "nearest_neighbours_A": {"C": [2.17, 2.24, 2.24]}}, {"hop": "climbed", "top_eV": 2.92, "images_height_A": [1.77, 1.68, 1.46, -0.0, -1.1, -1.66, -1.68, -1.77], "images_eV": [0.0, 0.05, 0.67, 2.92, 1.35, 0.18, 0.0, 0.0], "images_cell_moment_muB": [1.0, 1.0, 1.0, 1.0, 1.0, 1.0, 1.0, 1.0]}, {"minimum_eV": 0.0, "height_A": -1.77, "nearest_neighbours_A": {"C": [2.17, 2.24, 2.24]}}], "crosses_this_far_from_the_axis_A": 0.3}, "structures": {"about": "Cartesian positions in Å, from r²SCAN+rVV10, of the guest and of 24 of the sheet's atoms about its way.", "cell": [[14.728, 0.0, 0.0], [-7.364, 12.755, 0.0], [0.0, 0.0, 14.0]], "empty": ["C 1.19 -0.51 0.00", "C -1.14 1.99 0.00", "C 0.15 1.29 0.00", "C -1.18 3.46 0.00", "C 1.15 -1.98 0.00", "C 2.40 -2.75 0.00", "C 2.46 0.05 0.00", "C 3.68 -0.68 0.00", "C 1.28 2.10 0.00", "C 2.53 1.46 0.00", "C 0.02 4.21 0.00", "C 1.25 3.53 0.00", "C 3.66 -2.09 0.00", "C 3.73 2.15 0.00", "C -3.73 -0.74 0.00", "C -3.72 -2.15 0.00", "C -2.50 -2.86 0.00", "C -2.50 -0.04 0.00", "C -1.37 -0.79 0.00", "C -3.65 2.10 0.00", "C -2.43 1.38 0.00", "C 0.00 -4.21 0.00", "C -1.28 -2.15 0.00", "C -0.02 -2.79 0.00"], "landing_from_above": ["Ag 0.11 0.06 1.93", "C 1.25 -0.60 0.11", "C -1.18 2.03 0.10", "C 0.11 1.38 0.12", "C -1.20 3.49 0.02", "C 1.17 -2.04 0.09", "C 2.42 -2.78 0.02", "C 2.48 0.05 0.01", "C 3.69 -0.69 -0.04", "C 1.28 2.12 0.01", "C 2.52 1.45 -0.04", "C 0.01 4.23 -0.03", "C 1.25 3.54 -0.04", "C 3.67 -2.10 -0.03", "C 3.72 2.15 -0.09", "C -3.72 -0.73 0.13", "C -3.72 -2.15 0.10", "C -2.49 -2.86 0.13", "C -2.50 -0.03 0.30", "C -1.39 -0.80 0.61", "C -3.66 2.11 0.05", "C -2.45 1.38 0.16", "C -0.01 -4.23 0.05", "C -1.28 -2.15 0.30", "C -0.03 -2.81 0.16"], "deepest_minimum": ["Ag 0.09 -0.03 1.89", "C 1.26 -0.72 0.18", "C -1.21 2.13 0.20", "C 0.05 1.54 0.38", "C -1.22 3.55 0.06", "C 1.20 -2.12 0.11", "C 2.44 -2.83 0.03", "C 2.44 0.02 0.09", "C 3.68 -0.70 0.01", "C 1.26 2.17 0.15", "C 2.47 1.44 0.07", "C 0.01 4.26 0.01", "C 1.24 3.57 0.02", "C 3.67 -2.12 -0.01", "C 3.69 2.14 -0.03", "C -3.69 -0.72 0.09", "C -3.69 -2.14 0.04", "C -2.48 -2.86 0.06", "C -2.46 -0.02 0.23", "C -1.32 -0.81 0.43", "C -3.67 2.12 0.06", "C -2.44 1.41 0.18", "C 0.00 -4.26 0.01", "C -1.25 -2.17 0.20", "C -0.01 -2.86 0.11"], "top_of_the_path": ["Ag 0.24 0.14 -0.01", "C 1.47 -0.87 -1.00", "C -1.26 2.23 0.73", "C -0.01 1.70 0.98", "C -1.26 3.62 0.49", "C 1.30 -2.21 -0.74", "C 2.51 -2.90 -0.49", "C 2.51 -0.03 -0.48", "C 3.73 -0.73 -0.33", "C 1.23 2.19 0.47", "C 2.42 1.40 -0.01", "C -0.01 4.30 0.39", "C 1.24 3.60 0.33", "C 3.72 -2.15 -0.38", "C 3.65 2.11 0.00", "C -3.71 -0.71 0.16", "C -3.69 -2.13 0.00", "C -2.48 -2.86 -0.17", "C -2.49 -0.01 0.27", "C -1.38 -0.80 -0.01", "C -3.69 2.13 0.37", "C -2.47 1.43 0.52", "C 0.00 -4.26 -0.38", "C -1.25 -2.15 -0.28", "C 0.01 -2.85 -0.53"]}, "run_times": ["relaxation with r²SCAN+rVV10 in our DFT code (2 atoms): 4 s on 8 vCPUs (AMD EPYC).", "starting structures, relaxed by the learned potential PET-MAD-S 1.6 (71 atoms): 60 s on 4 vCPUs (AMD EPYC).", "r²SCAN+rVV10 relaxations in our DFT code, with searches for lower electronic states, 18 runs (71 to 72 atoms): 143 to 320 s each on 16 vCPUs (AMD EPYC).", "a search for resting places and paths, by the learned potential PET-MAD-S 1.6 (72 atoms): 1,233 s on 8 vCPUs (AMD EPYC).", "r²SCAN+rVV10 climbing elastic band in our DFT code, with a search for lower electronic states at its top (72 atoms): 1,082 s on 16 vCPUs (AMD EPYC).", "single points in our DFT code, with searches for lower electronic states, by r²SCAN+rVV10, rev-vdW-DF2, RPBE, 5 runs (1 to 72 atoms): 34 to 714 s each on 16 vCPUs (AMD EPYC, Intel Xeon).", "HSE06+rVV10 single point in our DFT code, started from r²SCAN+rVV10's, with searches for lower electronic states, 5 runs (1 to 72 atoms): 17 to 42 s each on one H200.", "single points in our DFT code, with searches for lower electronic states, by r²SCAN+rVV10 (71 atoms): 99 s on 16 vCPUs (AMD EPYC).", "r²SCAN+rVV10 relaxation of the solid metal in our DFT code (1 atoms): 7 s on 8 vCPUs (AMD EPYC)."]}